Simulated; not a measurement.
{"formula": "NaH2PO2", "space_group": "C2/m", "property": "spin–orbit splittings at the band edges", "method": {"name": "r²SCAN with spin–orbit coupling", "program": "dft", "known_error": "In our tests on 11 semiconductors with no atom heavier than tellurium, r²SCAN's split-off energies were typically 5% under the measured ones (in Carrier and Wei, arXiv:cond-mat/0403409), while its gaps are usually too narrow, and its spin splittings have had only one test against measurement (Sakano et al., arXiv:1205.3005)."}, "notes": ["The bands, and so the gap, were made self-consistent with spin–orbit coupling, with no atom moved.", "The crystal has an inversion, which with time reversal keeps every level twofold, so no band's spins are split.", "Coordinates of k are in the reciprocal axes of the conventional cell.", "The remaining notes are on the crystal's structure and ground state.", "The gap in r²SCAN+rVV10 is typically 20 to 30% too narrow, by our tests."], "caution": "The crystal's structure or ground state is in some doubt; see the notes after the results.", "structure": {"cell": {"a": 10.96, "b": 6.567, "c": 5.136, "beta": 114.01}, "sites": [["Na", "4g", 0, 0.2517, 0], ["H", "8j", 0.1553, 0.1689, 0.5261], ["P", "4i", 0.194, 0, 0.7141], ["O", "4i", 0.1107, 0, 0.8859], ["O", "4i", 0.3438, 0, 0.8653]], "relaxed_in": "r²SCAN+rVV10", "starting_structure": "a calculated one from the Alexandria database"}, "values": {"r²SCAN_gap_without_the_coupling_eV": 5.75, "r²SCAN_gap_with_the_coupling_eV": 5.75, "valence_top_at": "Γ", "conduction_bottom_at": "zone-boundary point k = (1, 0, 0)", "valence_spin_splitting_meV": 0, "valence_spin_splitting_coefficient_α_eV_Å": 0, "conduction_spin_splitting_meV": 0, "conduction_spin_splitting_coefficient_α_eV_Å": 0}, "ground_state": {"method": "r²SCAN+rVV10", "program": "dft", "energy_above_hull_meV_per_atom": 79, "magnetic_order": "none"}, "notes_on_the_results": {"notes": ["Without the coupling, neither edge is a threefold level that lies clear of the other bands, so no split-off energy is given.", "The remaining notes are on the crystal's structure and ground state.", "The crystal's relaxation moved far from the starting structure."]}, "run_times": {"this_property": ["r²SCAN single point, 2 runs (12 atoms): 10 s (60 k-points) and 16 s (252 k-points) on 4 vCPUs (Intel Xeon).", "r²SCAN single point with band energies (12 atoms, 60 k-points, bands at 115 k-points): 5 s on 16 vCPUs (Intel Xeon).", "r²SCAN single point with band energies, 2 runs (12 atoms, 60 k-points): 5 s (bands at 10 k-points) and 9 s (bands at 37 k-points) on 4 vCPUs (Intel Xeon).", "r²SCAN+SOC single point with band energies (12 atoms, 60 k-points, with a search for the band edges over many further k-points): 6 s on 16 vCPUs (Intel Xeon).", "Together these used 5.6 vCPU-minutes."]}}